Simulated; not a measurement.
{"formula": "FeV(PO4)2", "space_group": "P1", "property": "orbital make-up of the electronic states", "method": {"name": "r²SCAN+U (U = 2.5 eV on Fe and 1 eV on V), with Löwdin's projections of the states", "program": "our DFT code", "known_error": "In our tests on eleven compounds of Cr to Ni, VASP's U, which acts on other orbitals than our DFT code's, gave the d states 1 to 9 points more of the valence edge, in one made the lowest empty state another band's, and moved the d states' centre up by up to 0.4 eV and the anion's p down by up to 0.6 in the five where those were compared, while another choice of orbitals often changes a share by 10 to 60% of itself."}, "notes": ["Our DFT code projects the states on free atoms' orbitals, made orthogonal by Löwdin's method, and our own script averages over energy, so counts and shares are approximate.", "A shell's centre is the mean energy of the middle 80% of its filled states, over all its element's atoms, and its marks are the means around their 10% and 90% points. Its count includes its share of the bonds, so a formally empty shell has one too.", "What a shell has below the lowest energy that is counted, as in the 2s bands of N, O and F, is left out, so its count can be short.", "Energies are from the valence-band top, and states are counted down to −12 eV. A shell may have gaps between its marks, so its centre is a mean and needn't be a level. Weight in a distant band can pull a mark far out, and the centre too.", "The U lowers the filled states of the shell that it acts on and raises the empty ones, so these figures depend on its size.", "The shares of the highest filled and the lowest empty state are means over any states that are degenerate with them. Those within 0.3 eV can differ, since a flatter band nearby can outweigh that state.", "The rest of the states lies in shells that aren't named, such as most elements' outer s, or in no orbital, as between the atoms. Most metals' empty p shells aren't projected on, so their neighbours' counts and shares take in part of that weight.", "The remaining notes are on the crystal's structure and ground state.", "In our tests on oxides, the gap in r²SCAN with a U missed measured ones by 0.5 eV on average, and was about as often too wide as too narrow.", "r²SCAN+U can choose the wrong magnetic order, or give one to a crystal that really has none.", "With a U, an order of the d orbitals can distort a crystal far more than it really does."], "caution": "The crystal's structure or ground state is in some doubt; see the notes after the results.", "structure": {"cell": {"a": 8.406, "b": 8.413, "c": 8.484, "alpha": 60.72, "beta": 60.83, "gamma": 61.01}, "sites": [["Fe", "1a", 0, 0, 0], ["Fe", "1a", 0.1442, 0.1418, 0.1458], ["Fe", "1a", 0.5005, 0.4995, 0.5035], ["V", "1a", 0.3576, 0.3589, 0.3606], ["V", "1a", 0.6434, 0.6428, 0.6444], ["V", "1a", 0.8563, 0.8566, 0.8577], ["P", "1a", 0.0409, 0.4586, 0.7521], ["P", "1a", 0.2501, 0.9565, 0.545], ["P", "1a", 0.4592, 0.7487, 0.0416], ["P", "1a", 0.543, 0.2488, 0.9577], ["P", "1a", 0.751, 0.0395, 0.4591], ["P", "1a", 0.9563, 0.5428, 0.2508], ["O", "1a", 0.0467, 0.2624, 0.911], ["O", "1a", 0.0843, 0.935, 0.7407], ["O", "1a", 0.1154, 0.5079, 0.3117], ["O", "1a", 0.1942, 0.9901, 0.3843], ["O", "1a", 0.2378, 0.4514, 0.594], ["O", "1a", 0.2634, 0.9069, 0.0529], ["O", "1a", 0.3067, 0.1168, 0.5153], ["O", "1a", 0.3841, 0.1917, 0.9847], ["O", "1a", 0.4121, 0.7579, 0.5695], ["O", "1a", 0.4517, 0.5861, 0.2356], ["O", "1a", 0.5087, 0.3021, 0.1192], ["O", "1a", 0.5089, 0.6773, 0.8832], ["O", "1a", 0.566, 0.4149, 0.7611], ["O", "1a", 0.5915, 0.2355, 0.4487], ["O", "1a", 0.6173, 0.8211, 0.9981], ["O", "1a", 0.6761, 0.8821, 0.5054], ["O", "1a", 0.7423, 0.0866, 0.9317], ["O", "1a", 0.7575, 0.5639, 0.4139], ["O", "1a", 0.8206, 0.9908, 0.619], ["O", "1a", 0.8848, 0.5078, 0.6759], ["O", "1a", 0.9128, 0.0456, 0.2667], ["O", "1a", 0.9371, 0.7417, 0.0874], ["O", "1a", 0.9884, 0.3841, 0.1919], ["O", "1a", 0.9929, 0.6158, 0.8262]], "relaxed_in": "r²SCAN+U (U = 2.5 eV on Fe and 1 eV on V)", "starting_structure": "a calculated one from the Materials Project"}, "values": {"filled_shells": {"Fe 3d": {"electrons_per_atom": 5.9, "centre_eV": -4.9, "lower_mark_eV": -8.3, "upper_mark_eV": -1.3}, "V 3d": {"electrons_per_atom": 3.0, "centre_eV": -3.79, "lower_mark_eV": -8.3, "upper_mark_eV": -0.2}, "P 3p": {"electrons_per_atom": 1.0, "centre_eV": -6.87, "lower_mark_eV": -8.3, "upper_mark_eV": -4.0}, "O 2p": {"electrons_per_atom": 5.0, "centre_eV": -4.67, "lower_mark_eV": -8.4, "upper_mark_eV": -2.2}}, "shares_within_0.3_eV_of_the_valence_band_top_percent": {"V 3d": 75, "O 2p": 19, "Fe 3d": 2, "P 3p": 1, "the rest": 3}, "shares_within_0.3_eV_of_the_conduction_band_bottom_percent": {"V 3d": 74, "O 2p": 20, "P 3p": 2, "Fe 3d": 1, "the rest": 3}, "shares_of_the_highest_filled_state_percent": {"V 3d": 72, "O 2p": 24, "P 3p": 1, "Fe 3d": 1, "the rest": 2}, "shares_of_the_lowest_empty_state_percent": {"V 3d": 76, "O 2p": 18, "P 3p": 2, "Fe 3d": 1, "the rest": 3}, "other_spins_edge_below_the_valence_band_top_eV": 0.64, "other_spins_edge_above_the_conduction_band_bottom_eV": 0.01, "top_and_bottom_have_opposite_spins": false}, "ground_state": {"method": "r²SCAN+U", "program": "our DFT code", "energy_above_hull_meV_per_atom": 18, "magnetic_order": "ferrimagnetic", "kind_of_order_is_decided_in_this_method": false}, "notes_on_the_results": {"notes": ["The remaining notes are on the crystal's structure and ground state.", "The crystal's structure is within 0.1 Å of space group R3.", "The crystal's relaxation began in space group R3 with 36 atoms in the primitive cell, and didn't keep that symmetry.", "The magnetic order is undecided, since the lowest states are too close to rank with confidence.", "The electrons with a U may settle in several states, and this is the lowest that a search found in this cell."]}, "run_times": {"this_property": ["Our DFT code, r²SCAN+U single point with density of states (36 atoms, 5×5×5 k-mesh, 8×8×8 k-mesh for the density of states, spin-polarised): 12 min on 16 vCPUs (AMD EPYC)."]}}